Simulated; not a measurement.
{"formula": "Ti2Pd3Au3", "space_group": "R32", "property": "optical response and colour of a metal", "method": {"name": "r²SCAN", "program": "dft", "known_error": "In our tests on 21 metals, its reflectance near 633 nm missed the measured one by 4 percentage points in the median, but by 19 to 28 in copper, TiN and AuAl₂, and in an earlier test by 38 in VN."}, "notes": ["The spectrum is that of independent particles, without local fields or spin–orbit coupling. The free electrons' damping isn't calculated, but taken as 0.1 eV. The transitions between bands are smeared by 0.1 eV, and their lifetimes, which would smooth peaks and dips, are left out.", "A reflectance is a flat surface's at normal incidence, and the colour is that of its mirror reflection in daylight. They and ε are means over polarisations. The film is free-standing and has that mean ε, and the sunlight is AM1.5G. The sphere is far smaller than the wavelength, and a value for a range is a mean over photon energy. The dip is the lowest clear local minimum from 390 to 750 nm, and its place is only rough.", "r²SCAN puts the filled d bands of Au too high, so any transitions from them begin too low, in a true metal by some tenths of an eV.", "The lowest plasmon is taken as the first energy at which ε₁ rises through zero with an ε₂ under 2, or under 5 if that zero is sharp. The strongest peak of energy loss can lie far higher. Over 8 eV ε₁ often grazes zero, so the plasmon can be many eV wide, and another zero could have counted. Its energy hasn't been tested against measurement."], "structure": {"cell": {"a": 7.158, "c": 8.751}, "sites": [["Ti", "6c", 0, 0, 0.2475], ["Pd", "9d", 0.2488, 0, 0], ["Au", "9e", 0.7464, 0, 0.5]], "relaxed_in": "r²SCAN", "starting_structure": "a calculated one from the Alexandria database"}, "values": {"unscreened_plasma_energy_of_free_electrons_eV": 3.76, "polarisation_of_plasmon_and_onset": "none, as they are those of the mean ε", "lowest_plasmon_eV": 10.03, "interband_onset_eV": null, "reflectance_percent": {"450 nm": 54, "550 nm": 46, "633 nm": 50, "650 nm": 52}, "permittivity_at_633_nm": {"ε1": 3.8, "ε2": 19}, "dip_in_reflectance": {"wavelength_nm": 580, "reflectance_percent": 45}, "interband_ε2": {"0.5 eV": 10, "0.75 eV": 2.4, "1 eV": 9.9, "1.25 eV": 29, "1.5 eV": 35, "2 eV": 18, "3 eV": 23, "5 eV": 7.2}, "colour_CIELAB": {"L*": 74, "a*": 2, "b*": -7, "C*": 7}, "sunlight_absorbed_by_an_opaque_piece_percent": 47, "daylight_through_a_10_nm_film_percent": 23, "width_of_hyperbolic_range_eV": 0.0, "absorption_of_a_small_sphere_in_water_um2_per_um3": {"400 to 700 nm": 9.4, "700 to 1350 nm": 2.9}, "mean_interband_ε2_from_800_to_2500_nm": 16}, "ground_state": {"method": "r²SCAN", "program": "dft", "energy_above_hull_meV_per_atom": 71, "magnetic_order": "none"}, "notes_on_the_results": {"notes": ["The mean ε₁ first rises through zero at 0.70 eV, but with an ε₂ of 6.5 that is too damped to count as a plasmon. The lowest zero that is sharp, or has little loss, is the plasmon at 10.03 eV.", "Up to 8 eV, the mean ε₂ of the transitions between bands has local peaks of 35 at 1.5 eV and 27 at 2.6 eV. It is already over 1 at 0.3 eV, the lowest energy that is looked at, so no onset is given. A clear window, in which it stays under 1 just above the plasmon, is looked for only where the plasmon lies under 5 eV.", "Between 0.5 and 5 eV, a small sphere of it in water absorbs with its most prominent peak at 0.68 eV, where its cross-section for each volume is 10 μm² per μm³ and ε is −2.2 + 6.9i for the polarisation that absorbs most. By 5 eV that cross-section has risen further, to 73. The sphere's plasmon needs ε₁ near −3.5 and a small ε₂."]}, "run_times": {"this_property": ["r²SCAN single point with independent-particle optics (8 atoms, 500 k-points, 133 bands, k·p interpolation between the k-points): 88 s on 4 vCPUs (AMD EPYC)."]}}